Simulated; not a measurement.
{"material": "amorphous B₅₇Si₄₃ at 2.421 g/cm³", "family": "covalent amorphous films", "design": {"base": "Si", "second": "B", "second_percent": 57, "third": null, "third_percent": 0, "fourth": null, "fourth_percent": 0, "packing": 102}, "nominal_atomic_percent": {"B": 57.0, "Si": 43.0}, "method": "One cell of this glass, which learned potentials quenched from the melt and DFT then relaxed. One cell's values scatter about the glass's. Springs hindered gas molecules from forming while it was hot, and where there is Si they also hinder any O from bonding to C or H. The density is an input. So fast a quench leaves far more dangling bonds than a real film has, and the composition may really crystallise or unmix. VASP then calculated the cells in r²SCAN+rVV10 at one k-point, without spin. A cell counts as relaxed if no force is over 0.15 eV/Å. A learned potential proposes how the ions follow a strain or a field, and directions in which it slides are pinned. That can leave one cell's modulus a fifth too high. The moduli are Voigt's averages, an upper bound. Neighbours are counted within 0.4 Å of the sum of their covalent radii but not across four-membered rings, and their means are over the atoms other than hydrogen. The mean bond length averages each kind of bond's median, and leaves out bonds to hydrogen. The formation energy is from the elements' crystals and molecules, whose runs had their own cutoff and k-meshes, with no correction. The electrons' responses are plain r²SCAN's. The spectrum is of independent electrons on a finer mesh, with the empty bands raised by HSE06's shift. The index is at 633 nm, from ε∞ in a finite field, with that spectrum's dispersion. A defect's absorption can pull a cell's index below √ε∞.", "check_against_measurements": {"summary": "Against measurements on deposited films, at their measured densities, this method's mean error, and its root-mean-square error in a change, were: Young's modulus 15% high and 31% (9 cases, and 4 with no value); index 31% high and 76% (10 cases, and 7 with no value); dielectric constant κ 4% low and 23% (13 cases, and 1 with no value). Over amorphous materials of all sorts, they were 1% high and 2% for 50 bond lengths, and 1% high and 13% for 53 coordination numbers. The index did no better than predicting no change. No formation energy or thermal conductivity was compared.", "properties": {"Young's modulus": {"bar": "missed, with an error in a change of 31%, against a bar of 22% and 143% for predicting no change", "least_change_taken_as_resolved": "37%"}, "dielectric constant κ": {"bar": "missed, with an error in a change of 23%, against a bar of 15% and 40% for predicting no change", "least_change_taken_as_resolved": "27%"}, "mean bond length": {"bar": "missed, with an error in a change of 2.7% among films, against a bar of 2% and 22% for predicting no change", "least_change_taken_as_resolved": "4%"}, "mean coordination number": {"bar": "missed, with an error in a change of 13% (15% among films), against a bar of 10% and 69% for predicting no change", "least_change_taken_as_resolved": "17%"}}, "failed": {"refractive index": "an error in a change of 76%, against a bar of 3.5% and 18% for predicting no change"}}, "atoms_in_the_cell": {"B": 58, "Si": 44}, "density_g_per_cm3": 2.421, "youngs_modulus_gpa": 188.347, "mean_coordination": 5.078, "mean_bond_length_angstrom": 1.993, "formation_energy_ev_per_atom": 0.254, "pressure_gpa": -1.737, "bulk_modulus_gpa": 118.951, "shear_modulus_gpa": 76.186, "hse06_gap_between_levels_at_gamma_ev": 0.492, "failures": ["It gave no response to a field. Its ε∞ was very uneven or far too large, as a level in the gap can make it, and is left out."], "structure_from_the_learned_potential": {"cubic_cell_side_angstrom": 10.851, "positions_angstrom": {"B": [[8.202, 6.493, 1.679], [5.121, 9.704, 8.452], [6.979, 5.927, 5.49], [9.016, 7.331, 3.19], [2.838, 8.392, 4.398], [9.144, 7.995, 8.006], [8.232, 1.56, 1.355], [7.081, 4.23, 5.139], [10.68, 8.876, 8.053], [2.391, 1.343, 5.87], [0.498, 8.233, 1.628], [9.973, 8.496, 0.618], [0.811, 3.798, 5.402], [7.781, 0.861, 8.743], [9.905, 8.987, 2.332], [0.065, 6.788, 0.611], [4.456, 5.372, 3.436], [1.491, 1.711, 7.343], [0.496, 0.765, 5.965], [10.59, 1.886, 7.237], [0.772, 2.679, 3.809], [9.482, 5.613, 0.798], [4.16, 9.53, 4.612], [7.353, 2.329, 2.569], [5.194, 0.282, 7.495], [10.609, 1.271, 4.314], [6.893, 10.272, 7.899], [1.518, 1.097, 4.371], [0.747, 3.353, 7.236], [10.482, 6.19, 3.448], [5.448, 2.131, 2.937], [9.178, 5.408, 2.588], [5.129, 1.906, 8.214], [5.07, 0.429, 0.044], [0.955, 6.693, 2.349], [7.743, 0.529, 2.774], [5.39, 1.839, 4.73], [5.547, 5.027, 4.758], [10.817, 7.858, 3.247], [8.494, 8.23, 1.645], [6.448, 9.129, 9.428], [6.657, 1.261, 7.496], [10.831, 5.335, 1.884], [9.623, 1.766, 5.733], [4.312, 0.466, 9.169], [6.41, 10.073, 0.058], [5.198, 1.958, 9.948], [6.757, 1.388, 3.835], [4.006, 8.134, 5.685], [7.712, 10.24, 9.639], [4.922, 9.644, 10.179], [10.071, 2.958, 4.568], [5.495, 3.444, 5.564], [10.079, 3.336, 6.291], [2.259, 2.732, 4.728], [2.324, 3.025, 6.481], [8.879, 7.2, 0.247], [6.678, 2.223, 8.961]], "Si": [[7.622, 3.944, 8.891], [3.875, 8.388, 7.66], [2.725, 10.474, 3.32], [5.177, 6.581, 6.104], [10.505, 9.851, 6.326], [4.085, 3.412, 4.04], [4.192, 3.569, 0.012], [7.375, 2.011, 5.748], [7.077, 1.142, 10.685], [1.638, 8.017, 8.273], [7.641, 7.683, 4.726], [8.44, 3.782, 3.605], [2.434, 2.312, 0.78], [4.17, 0.975, 1.835], [9.95, 6.293, 7.269], [9.755, 1.017, 8.862], [9.669, 9.484, 9.719], [5.794, 8.788, 3.652], [7.057, 9.645, 1.873], [9.566, 0.014, 3.087], [7.736, 7.542, 9.383], [2.319, 0.887, 9.016], [5.345, 3.964, 1.981], [4.887, 7.239, 2.168], [1.05, 0.482, 0.012], [10.019, 2.061, 0.535], [8.197, 9.147, 6.603], [9.499, 4.123, 10.239], [6.362, 5.71, 9.575], [0.389, 5.777, 5.265], [0.694, 3.402, 1.914], [1.967, 9.478, 1.278], [8.392, 4.589, 6.773], [0.244, 4.725, 8.643], [3.781, 8.251, 0.31], [3.482, 5.902, 10.28], [2.805, 6.643, 3.283], [1.271, 6.347, 9.892], [2.243, 7.052, 6.048], [4.24, 0.409, 5.696], [0.844, 8.567, 4.832], [4.454, 5.713, 8.175], [6.42, 5.844, 1.115], [4.251, 3.478, 7.182]]}}, "structure_relaxed_by_dft": {"cubic_cell_side_angstrom": 10.851, "positions_angstrom": {"B": [[8.188, 6.5, 1.718], [5.135, 9.728, 8.461], [6.873, 5.94, 5.435], [9.0, 7.299, 3.196], [2.783, 8.392, 4.421], [9.156, 8.03, 8.011], [8.237, 1.504, 1.354], [7.087, 4.251, 5.158], [10.769, 8.921, 8.062], [2.411, 1.352, 5.834], [0.515, 8.236, 1.626], [9.973, 8.495, 0.618], [0.838, 3.803, 5.419], [7.777, 0.879, 8.781], [9.938, 9.018, 2.306], [0.053, 6.777, 0.632], [4.365, 5.363, 3.448], [1.486, 1.677, 7.295], [0.5, 0.758, 5.928], [10.592, 1.849, 7.218], [0.776, 2.716, 3.813], [9.463, 5.597, 0.823], [4.124, 9.566, 4.551], [7.419, 2.306, 2.589], [5.204, 0.271, 7.488], [10.638, 1.304, 4.282], [6.886, 10.3, 7.907], [1.538, 1.114, 4.337], [0.746, 3.337, 7.25], [10.474, 6.181, 3.464], [5.475, 2.148, 2.898], [9.169, 5.396, 2.614], [5.134, 1.924, 8.192], [5.032, 0.415, 0.027], [0.94, 6.694, 2.343], [7.777, 0.506, 2.779], [5.418, 1.814, 4.726], [5.53, 5.001, 4.735], [10.794, 7.865, 3.249], [8.507, 8.251, 1.653], [6.475, 9.105, 9.487], [6.638, 1.287, 7.497], [10.819, 5.334, 1.906], [9.611, 1.782, 5.702], [4.323, 0.459, 9.128], [6.385, 10.047, 0.083], [5.164, 1.938, 9.944], [6.754, 1.361, 3.805], [3.964, 8.243, 5.693], [7.702, 10.257, 9.633], [4.957, 9.566, 10.192], [10.072, 2.971, 4.563], [5.517, 3.417, 5.528], [10.082, 3.326, 6.317], [2.264, 2.749, 4.72], [2.327, 3.025, 6.477], [8.879, 7.195, 0.279], [6.657, 2.239, 8.943]], "Si": [[7.61, 3.937, 8.901], [3.871, 8.447, 7.679], [2.781, 10.552, 3.267], [4.992, 6.627, 6.053], [10.5, 9.836, 6.334], [4.087, 3.383, 3.971], [4.187, 3.591, 10.812], [7.369, 1.994, 5.756], [7.022, 1.148, 10.7], [1.678, 7.986, 8.358], [7.597, 7.723, 4.75], [8.449, 3.777, 3.618], [2.485, 2.369, 0.855], [4.189, 0.988, 1.832], [9.918, 6.291, 7.279], [9.76, 1.037, 8.886], [9.662, 9.488, 9.71], [5.768, 8.781, 3.623], [7.042, 9.655, 1.887], [9.62, 0.057, 3.053], [7.763, 7.516, 9.427], [2.301, 0.75, 8.914], [5.35, 3.956, 1.944], [4.862, 7.24, 2.191], [1.188, 0.528, 0.036], [10.034, 1.978, 0.522], [8.188, 9.167, 6.613], [9.478, 4.099, 10.25], [6.389, 5.711, 9.593], [0.395, 5.798, 5.292], [0.699, 3.418, 1.911], [2.0, 9.477, 1.283], [8.424, 4.578, 6.786], [0.229, 4.72, 8.645], [3.786, 8.204, 0.303], [3.481, 5.924, 10.228], [2.779, 6.642, 3.269], [1.261, 6.296, 9.923], [2.322, 7.003, 6.15], [4.245, 0.403, 5.702], [0.827, 8.546, 4.843], [4.503, 5.689, 8.161], [6.416, 5.841, 1.153], [4.238, 3.48, 7.167]]}}, "run_times": ["melt and quenches on learned NEPs in LAMMPS, and an anneal on PET-MAD-S 1.6, 6 runs (98 to 102 atoms): 4,751 to 5,725 s each on 4 vCPUs (AMD EPYC).", "r²SCAN+rVV10 relaxation in VASP, 6 runs (98 to 102 atoms): 292 to 732 s each on 16 vCPUs (AMD EPYC, Intel Xeon).", "r²SCAN response to a field in VASP, with no result, 3 runs: 25 to 36 s each on 16 vCPUs (AMD EPYC, Intel Xeon).", "r²SCAN+rVV10 elastic constants in VASP, 6 runs (98 to 102 atoms): 458 to 755 s each on 16 vCPUs (AMD EPYC, Intel Xeon).", "HSE06 levels in VASP, 4 runs (98 to 102 atoms): 42 to 210 s each on 16 vCPUs (AMD EPYC, Intel Xeon).", "r²SCAN optical spectrum in VASP, 4 runs (98 to 102 atoms): 178 to 217 s each on 16 vCPUs (AMD EPYC, Intel Xeon).", "r²SCAN response to a field in VASP (102 atoms): 1,273 s on 16 vCPUs (AMD EPYC).", "r²SCAN+rVV10 force constants in VASP (102 atoms): 732 s on 16 vCPUs (AMD EPYC)."]}